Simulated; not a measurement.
{"formula": "C16H16I2O14Zn2", "space_group": "C2", "property": "surface energy and band edges", "of": {"face": "(1 1 0)", "terminations": ["H, with 2 H (out of H2O) at 0.14 Å and HI at 0.43 Å beneath it as cut", "O (out of H2O), with CH at 1.22 Å beneath it as cut"]}, "method": {"name": "r²SCAN+rVV10 on a slab", "program": "dft"}, "notes": ["The cut isn't flat, but goes round some atoms.", "The cut breaks 2.5 Zn–O (1.98 to 2.10 Å) bonds per nm², besides 2.5 H···O (1.82 Å) hydrogen bonds, for the two new faces together.", "The slab's two sides differ, so its energy and stress are their means, and any pair of numbers is in the order of the terminations.", "The slab is bare and stoichiometric. A learned potential (PET-OMat) chose its cut.", "The values leave out spin–orbit coupling.", "The remaining notes are on the crystal's structure and ground state.", "The gap in r²SCAN+rVV10 is typically 20 to 30% too narrow, by our tests."], "caution": "Some of these results are doubtful; see the notes after them.", "values": {"mean_surface_energy_J_per_m2": null, "ionisation_energy_eV": null, "electron_affinity_eV": null}, "structure": {"cell": {"a": 10.79, "b": 9.592, "c": 11.205, "beta": 98.89}, "sites": [["Zn", "2a", 0, 0.0063, 0], ["Zn", "2a", 0, 0.4265, 0], ["H", "4c", 0.0567, 0.8098, 0.3663], ["H", "4c", 0.1052, 0.1, 0.7731], ["H", "4c", 0.1141, 0.6718, 0.0384], ["H", "4c", 0.147, 0.3261, 0.8503], ["H", "4c", 0.1706, 0.5891, 0.1523], ["H", "4c", 0.1624, 0.1868, 0.6785], ["H", "4c", 0.1752, 0.0171, 0.3066], ["H", "4c", 0.2142, 0.455, 0.9213], ["C", "4c", 0.0268, 0.7453, 0.6463], ["C", "4c", 0.0452, 0.6505, 0.5568], ["C", "4c", 0.0835, 0.8517, 0.8486], ["C", "4c", 0.1126, 0.7583, 0.7518], ["C", "4c", 0.1522, 0.5667, 0.5763], ["C", "4c", 0.1756, 0.1978, 0.1273], ["C", "4c", 0.2214, 0.6775, 0.7673], ["C", "4c", 0.2407, 0.5805, 0.6797], ["O", "4c", 0.0127, 0.9575, 0.8209], ["O", "4c", 0.0956, 0.5969, 0.0924], ["O", "4c", 0.1076, 0.3019, 0.1313], ["O", "4c", 0.133, 0.4152, 0.8886], ["O", "4c", 0.1254, 0.8254, 0.9572], ["O", "4c", 0.1692, 0.1697, 0.764], ["O", "4c", 0.1621, 0.1032, 0.0469], ["I", "4c", 0.1813, 0.4178, 0.4461]], "relaxed_in": "r²SCAN+rVV10", "starting_structure": "a measured one from the Crystallography Open Database", "slab": {"atoms": 150, "thickness_A": 21.4, "surface_cell": {"a": 7.22, "b": 11.2, "gamma": 83.4}}}, "ground_state": {"method": "r²SCAN+rVV10", "program": "dft", "energy_above_hull_meV_per_atom": 155, "magnetic_order": "none"}, "notes_on_the_results": {"notes": ["As cut, the slab has an electric field inside, from a polar cut or from charge that passes between its sides, and it wasn't relaxed. Another termination of this face needn't have one. Such a field tilts a slab's levels, and makes its energy depend on its thickness. So its figures are unreliable, and none is given as a value."], "on_the_method": {"known_error": "None applies, since it gives no value."}}, "run_times": {"this_property": ["The learned potential PET-OMat, first guess at the structure, which DFT may not use (50 atoms): 21 s on 4 vCPUs (AMD EPYC).", "The learned potential PET-OMat, screening and relaxations of candidate slabs, 8 runs: from 10 s (at most 128 atoms) to 13 min (at most 200 atoms, 7 faces) on 16 vCPUs, summing to 48 min.", "r²SCAN+rVV10 single point, 18 runs: from 10 s (50 atoms, 30 k-points) to 11 min (150 atoms, 40 k-points, cell with vacuum) on 16 vCPUs, summing to 48 min.", "r²SCAN+rVV10 relaxation in a fixed cell, 3 runs (4 k-points, cell with vacuum): from 2.1 min (150 atoms, 11 steps) to 5.9 min (250 atoms, 17 steps) on 16 vCPUs (Intel Xeon), summing to 10 min.", "r²SCAN+rVV10 single point with band energies, 3 runs: from 6 s (50 atoms, 12 k-points, bands at 1 k-point) to 2.5 min (250 atoms, 6 k-points, bands at 12 k-points, cell with vacuum) on 16 vCPUs, summing to 2.9 min.", "HSE06 single point with band energies (50 atoms, 12 k-points, bands at 3 k-points): 74 s on 16 vCPUs (Intel Xeon).", "HSE06 single point (150 atoms, 2 k-points, cell with vacuum): 85 s on 16 vCPUs (AMD EPYC).", "Together these used 30 vCPU-hours.", "These runs were for 6 cuts of its faces together."]}}